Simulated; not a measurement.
{"formula": "La2Hf2O7", "space_group": "Fd-3m", "property": "point defect", "of": {"defect": "Al on Hf's site"}, "method": {"name": "r²SCAN supercell at one k-point, searched from several starting structures in PBEsol, corrected for its size, and set against HSE06's band edges", "program": "VASP 6.6.1, with our DFT code for the band edges and the permittivity, and pydefect 0.10.1 for the correction", "known_error": "Twenty-four acceptors' levels were 0.26 eV from measured ones on average, and mostly too deep; formation energies were 0.5 eV off for Schottky and Frenkel pairs, nearly all in halides, and a like calculation of neutral oxygen vacancies was 0.8 eV off."}, "notes": ["The band edges are HSE06's, by our DFT code, 6.0 eV apart. Aligned by the mean electrostatic potential, HSE06's valence-band top lies 0.73 eV below r²SCAN's, and its conduction-band bottom 0.39 eV above r²SCAN's, whose gap is 4.86 eV with the supercell's settings. These values leave out spin–orbit coupling, which narrows the ground state's gap by 0.06 eV. Unless it is said below, a deep level stays put while those edges move, so its depth changes by that edge's shift.", "This Al has no valence electron left to give once the defect's charge is −1, so at +3 the further holes are on the host's atoms, some of which may have formed a new bond. Only the nearest neighbours are listed, so longer bonds may be left out.", "The remaining notes are on the crystal's structure and ground state.", "The gap in r²SCAN is typically 20 to 30% too narrow, by our tests."], "caution": "Some of these results are doubtful; see the notes after them.", "values": {"stable_charges": null, "transition_levels": null}, "structure": {"origin_choice": 2, "cell": {"a": 10.773}, "sites": [["La", "16c", 0, 0, 0], ["Hf", "16d", 0.5, 0.5, 0.5], ["O", "8a", 0.125, 0.125, 0.125], ["O", "48f", 0.42, 0.125, 0.125]], "relaxed_in": "r²SCAN", "starting_structure": "a calculated one from the Materials Project"}, "ground_state": {"method": "r²SCAN", "program": "our DFT code", "energy_above_hull_meV_per_atom": 0, "magnetic_order": "none"}, "notes_on_the_results": {"notes": ["Charges from +3 to −1 were calculated, in a supercell of 88 atoms whose images lie 10.8 Å apart. There, at one mean-value k-point, away from Γ, VASP relaxed 18 defect structures with PBEsol, and then, with r²SCAN, the best at each charge that the defect held. A relaxation stops, often at its first step in the second functional, once it is predicted to gain under 4 meV more in the first or 8 meV in the second, and that gain is counted. One that runs out of steps may have up to 50 meV left. The size correction (after Kumagai and Oba) uses a static permittivity of 27.", "The defect's levels aren't settled, since at a charge of −1 a run didn't finish or didn't settle.", "The study goes on without counting those runs of the defect, so none of the numbers below is settled. As the Fermi level rises through the gap, the defect's charge goes from +3 to +2, then −1. (+3/+2) lies 0.88 eV above the valence-band top and 5.11 eV below the conduction-band bottom. (+2/−1) lies 1.17 eV above the valence-band top and 4.81 eV below the conduction-band bottom. It takes more than one electron at once (negative U), and there the charge +1 lies 0.16 eV higher and 0 lies 0.21 eV higher.", "At a charge of −1, it has 6 O at 1.99 Å, where Hf had 6 O at 2.09 Å. At a charge of +2, with one unpaired electron and 75% of the atoms' spin on two O, it has 5 O at 1.77 to 1.96 Å, where Hf had 6 O at 2.09 Å (of which 1 O is now 2.57 Å away), and lies 0.5 Å off the site, and one O atom has moved 1.3 Å off its site. At a charge of +3, it has 5 O at 1.74 to 2.04 Å, where Hf had 6 O at 2.09 Å (of which 1 O is now 2.50 Å away), and lies 0.6 Å off the site, and one O atom has moved 1.5 Å off its site.", "Formation energy, not settled: 1.02 eV with the Fermi level in mid-gap (−0.38 eV at the valence-band top and −1.97 eV at the conduction-band bottom), under the conditions of growth that favour the defect most, with chemical potentials, counted from the elements at 0 K, of −6.68 eV for Al and −9.21 eV for Hf, in equilibrium with O₂ gas at 1000 K and 1 bar and solid LaAlO₃ from the Materials Project. Where the energy is below zero, the defect would form until it had moved the Fermi level.", "At a charge of 0 the defect can capture an electron from the conduction-band bottom, which frees 5.02 eV. Its luminescence isn't settled, since its levels aren't, so these numbers are only for information. The atoms then move, by 3.6 amu^½ Å in mass-weighted distance, and give 1.12 eV to phonons, so the emission peaks at 3.90 eV. Of that relaxation, 0.36 eV is the correction for the cell's size, mostly for the ions' polarisation beyond it. The motion and its forces are only those within the cell. By the forces that set off that motion, the phonons' mean energy is 54 meV, and so the Huang–Rhys factor is 21. That makes the band 0.58 eV wide at half its height in the cold, and 0.66 eV at 300 K. The two states' parabolas cross 3.4 eV up, which is the classical barrier to capture without light. Any error in HSE06's gap passes into these energies. This capture is at the level (0/−1), 0.96 eV above the valence-band top and 5.02 eV below the conduction-band bottom. That isn't among the levels above, since the state at a charge of 0 misses being stable by 0.21 eV where it comes nearest. In that state, with one unpaired electron and 57% of the atoms' spin on one O, it has 6 O at 1.92 to 1.99 Å, where Hf had 6 O at 2.09 Å.", "At a charge of −1 at least one starting structure didn't settle, or rearranged the whole cell, and is left out. Much of the conduction-band bottom lies on La, whose 4f levels r²SCAN misplaces, so the defect's levels are less sure than usual.", "The remaining notes are on the crystal's structure and ground state.", "Learned potentials relaxed some other structures of this formula and put them higher, and DFT didn't calculate them, so one may still be lower."]}, "run_times": {"this_property": ["Our DFT code, HSE06 single point with band energies (22 atoms, 16 k-points, bands at 1 k-point): 55 s on 16 vCPUs (AMD EPYC).", "Our DFT code, r²SCAN single point with band energies (22 atoms, 4×4×4 k-mesh, bands at 4 k-points): 9 s on 4 vCPUs (AMD EPYC).", "Our DFT code, r²SCAN DFPT Γ-point phonons, permittivity and Born charges with their ground state (22 atoms, 3×3×3 k-mesh, further k-points of its own for the field's response): 45 s on 16 vCPUs (AMD EPYC).", "pydefect, finite-size charge corrections, 20 runs: 2 to 3 s each on 4 vCPUs, summing to 50 s.", "Its runs, timed or not, include those on the perfect crystal, and any on an element, but not those behind its hull of competing phases."]}}